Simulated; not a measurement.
{"formula": "K2EuSi4O10", "space_group": "P-1", "property": "electric field gradients and quadrupole couplings", "method": {"name": "r²SCAN", "program": "dft", "known_error": "In our tests on 74 crystals, none a known magnet or with a U, 83 quadrupole couplings lay typically 10% from the measured ones, but small ones can be far off, and in four salts with nearly degenerate d orbitals Fe's Mössbauer splittings were mostly 1.6 to 3 times too large."}, "notes": ["The gradients are for atoms at rest. Vzz is the tensor's principal value of largest size. A coupling is the size of eQVzz/h, for the isotope's tabulated quadrupole moment Q (Stone, IAEA, INDC(NDS)-0833, 2021). A site's number counts its element's sites in the structure's order.", "Spin–orbit coupling is left out, which can move the gradients at and beside Eu. In our tests it moved some heavy elements' by next to nothing, and Bi's in Bi₂Se₃ by over half.", "We haven't compared a gradient at Eu with measurement, so the known error doesn't cover it.", "The gradients are those of the magnetic state, whose order, uneven filling of the orbitals or slight distortion can give a site a gradient or an asymmetry that the structure's symmetry forbids. Where it makes a site's atoms differ, the largest is given. An NQR line leaves out the hyperfine field of that order, which would split it.", "The remaining notes are on the crystal's structure and ground state.", "r²SCAN can make the volume of a compound of divalent Eu 5% too small.", "r²SCAN puts europium's filled 4f states too high, so the real gap may be much wider than r²SCAN's.", "r²SCAN can choose the wrong magnetic order, or give one to a crystal that really has none."], "caution": "Some of these results are doubtful; see the notes after them.", "values": {"sites": {"K1": {"Vzz_1e21_V_per_m2": -1.6, "asymmetry": 0.91, "Vzz_axis": "at 30° to its shortest bond (to O)", "isotope": "39K", "quadrupole_coupling_size_MHz": 2.34, "highest_NQR_line_MHz": 1.32}, "K2": {"Vzz_1e21_V_per_m2": 3.64, "asymmetry": 0.67, "Vzz_axis": "at 90° to its shortest bond (to O)", "isotope": "39K", "quadrupole_coupling_size_MHz": 5.31, "highest_NQR_line_MHz": 2.84}, "Eu": {"Vzz_1e21_V_per_m2": 17.9, "asymmetry": 0.46, "isotope": "151Eu", "quadrupole_coupling_size_MHz": 391, "highest_NQR_line_MHz": 113}, "Si1": {"Vzz_1e21_V_per_m2": -2.49, "asymmetry": 0.47}, "Si2": {"Vzz_1e21_V_per_m2": -3.74, "asymmetry": 0.2}, "Si3": {"Vzz_1e21_V_per_m2": -3.76, "asymmetry": 0.02}, "Si4": {"Vzz_1e21_V_per_m2": -3.77, "asymmetry": 0.08}, "O1": {"Vzz_1e21_V_per_m2": 8.28, "asymmetry": 0.25, "isotope": "17O", "quadrupole_coupling_size_MHz": 5.12, "highest_NQR_line_MHz": 1.52}, "O2": {"Vzz_1e21_V_per_m2": 4.2, "asymmetry": 0.14, "isotope": "17O", "quadrupole_coupling_size_MHz": 2.6, "highest_NQR_line_MHz": 0.778}, "O3": {"Vzz_1e21_V_per_m2": 8.06, "asymmetry": 0.28, "isotope": "17O", "quadrupole_coupling_size_MHz": 4.99, "highest_NQR_line_MHz": 1.47}, "O4": {"Vzz_1e21_V_per_m2": 3.94, "asymmetry": 0.32, "isotope": "17O", "quadrupole_coupling_size_MHz": 2.44, "highest_NQR_line_MHz": 0.719}, "O5": {"Vzz_1e21_V_per_m2": 8.33, "asymmetry": 0.27, "isotope": "17O", "quadrupole_coupling_size_MHz": 5.16, "highest_NQR_line_MHz": 1.53}, "O6": {"Vzz_1e21_V_per_m2": 8.68, "asymmetry": 0.38, "isotope": "17O", "quadrupole_coupling_size_MHz": 5.37, "highest_NQR_line_MHz": 1.57}, "O7": {"Vzz_1e21_V_per_m2": 8.33, "asymmetry": 0.23, "isotope": "17O", "quadrupole_coupling_size_MHz": 5.16, "highest_NQR_line_MHz": 1.53}, "O8": {"Vzz_1e21_V_per_m2": 4.04, "asymmetry": 0.12, "isotope": "17O", "quadrupole_coupling_size_MHz": 2.5, "highest_NQR_line_MHz": 0.749}, "O9": {"Vzz_1e21_V_per_m2": 3.98, "asymmetry": 0.32, "isotope": "17O", "quadrupole_coupling_size_MHz": 2.46, "highest_NQR_line_MHz": 0.725}, "O10": {"Vzz_1e21_V_per_m2": 8.39, "asymmetry": 0.43, "isotope": "17O", "quadrupole_coupling_size_MHz": 5.19, "highest_NQR_line_MHz": 1.51}}}, "structure": {"cell": {"a": 7.097, "b": 8.611, "c": 10.418, "alpha": 104.72, "beta": 99.82, "gamma": 114.15}, "sites": [["K", "2i", 0.1543, 0.3269, 0.0037], ["K", "2i", 0.1988, 0.6761, 0.4273], ["Eu", "2i", 0.2665, 0.2164, 0.5985], ["Si", "2i", 0.1245, 0.8804, 0.7404], ["Si", "2i", 0.2828, 0.6241, 0.8179], ["Si", "2i", 0.3132, 0.1466, 0.2486], ["Si", "2i", 0.4007, 0.8184, 0.1394], ["O", "2i", 0.0716, 0.1324, 0.192], ["O", "2i", 0.0848, 0.9051, 0.5934], ["O", "2i", 0.1441, 0.6927, 0.723], ["O", "2i", 0.1787, 0.4097, 0.7536], ["O", "2i", 0.265, 0.686, 0.9755], ["O", "2i", 0.2763, 0.9393, 0.177], ["O", "2i", 0.3502, 0.0498, 0.8556], ["O", "2i", 0.4146, 0.2283, 0.4124], ["O", "2i", 0.3952, 0.6993, 0.2332], ["O", "2i", 0.4606, 0.2717, 0.1715]], "relaxed_in": "r²SCAN", "starting_structure": "a guess, made by putting other elements into another crystal's structure, and relaxing or resizing it with learned potentials"}, "ground_state": {"method": "r²SCAN", "program": "dft", "energy_above_hull_meV_per_atom": 0, "magnetic_order": "antiferromagnetic", "kind_of_order_is_decided_in_this_method": false}, "notes_on_the_results": {"notes": ["Where the asymmetry is near 1, Vzz's sign and axis say little.", "The remaining notes are on the crystal's structure and ground state.", "The magnetic order is undecided, since the lowest states are too close to rank with confidence."]}, "run_times": {"this_property": ["r²SCAN single point with electric field gradients (68 atoms, 108 k-points, spin-polarised): 6.1 min on 16 vCPUs (Intel Xeon)."]}}